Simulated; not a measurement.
{"material": "AlN with Y on 16.7% of the cation sites, stress-free", "wanted": "its permittivity, stiffness and piezoelectric constants", "series": ["AlN with 8 X on cation sites, in a cell of 48 formula units, stress-free: the element X changes", "AlN with n Y on cation sites, in a cell of 48 formula units, stress-free: the number n changes", "Wurtzites with 8 Y on cation sites, in a cell of 48 formula units, stress-free: the host changes", "AlN with 8 Y on cation sites, in a cell of 48 formula units, stress-free: the dopants' arrangement changes"], "method": "Plane-wave PAW DFT in our DFT code, at 0 K, in a neutral periodic cell of 48 formula units, Al40Y8N48, with a smooth cutoff centred at 570 eV (510 in HSE06). Structures were searched with the learned potential PET-MAD, and relaxed on the forces of r²SCAN+rVV10. The cations are in one fixed quasi-random arrangement. The cell's a and c are relaxed, and it keeps its hexagonal shape. Values in r²SCAN, PBEsol, LDA and HSE06 are each relaxed again in that functional, on its own lattice. Gaps are between the last filled and the first empty level on four k-points that include Γ, after a search for lower electronic states. Optical permittivities and Born charges are by perturbation theory, on k-points that our DFT code refines. The ions' harmonic response, the stiffness and the Berry phases are by finite differences on the k-point (¼, ¼, ¼), and in HSE06 on those four points.", "definitions": "Permittivities are relative and at fixed strain, stiffnesses are at fixed field, and piezoelectric constants are the proper ones. All are those of one domain, with no part from moving walls, hopping defects or a change of phase. Axis 3 is c, from a cation to the anion that it bonds along c, and the tensors are averaged about it. d33f = e33/C33 and e31f = e31 − e33·C13/C33 are a clamped film's, kt² = e33²/(e33² + ε₀·ε33·C33), and the sound speed is the longitudinal one at open circuit. The effective polar frequency is that at which one vibration with all the Born charges' strength would give the ions' part of the permittivity. The shifts are means along axis 3, for a field or a strain along it, and linearity is tested only there. Coordinations are Hoppe's effective ones.", "known_errors": ["Mean errors of r²SCAN+rVV10 against measurements at room temperature, with marks that were set beforehand: undoped wurtzites' stiffness, 5% on 15 values (mark 10%); undoped wurtzites' piezoelectric constants, 17% on 6 values (mark 20%); undoped wurtzites' static permittivity, 8% on 5 values (mark 15%); AlScN's stiffness, 5% on 14 values (mark 10%) and 8% on 6 changes with doping (mark 50%); AlScN's piezoelectric constants e, 10% on 11 values (mark 20%) and 22% on 2 changes with doping (mark 50%); AlScN's piezoelectric constants d, 13% on 7 values (mark 30%); d33 in wurtzite alloys other than AlScN, 57% on 4 values (mark 30%), which misses; their gain in d33, 37% on 6 changes with doping (mark 50%); AlN alloys' coupling, 36% on 7 values (mark 30%) and 65% on 2 changes with doping (mark 50%), which misses; AlN alloys' sound speed, 6% on 5 values (mark 7%) and 20% on 3 changes with doping (mark 50%); AlN alloys' static permittivity, 19% on 8 values (mark 20%); wurtzites' optical permittivity, 12% on 11 values (mark 10%) and 37% on 5 changes with doping (mark 50%), which misses.", "For AlN and its alloys alone, the sizes were off by these amounts: static permittivity −35 to +15% (9 values); constants e −13 to +24% (14 values); constants d −22 to +28% (9 values); coupling −4 to +94% (7 values); stiffness −16 to +14% (19 values); optical permittivity −6 to −3% (3 values).", "Most alloys' measured values are films' or resonators', and laboratories differ by up to about half, so that error may not all be the method's. Strained films, GaN's piezoelectric constants and hosts other than AlN, GaN and ZnO weren't checked against measurements.", "Against denser k-meshes, in three alloys, the semilocal permittivities, stiffnesses and e33 moved by 0.2% at most, and the shears' e by under 2%.", "In 8 polar cells VASP, along our DFT code's patterns of shifts, differed on average by 12.6% in the ions' part of ε33, 1.2% in e33 and 0.3% in C33.", "In 12 nitride alloys, the standard deviation between two or three quasi-random arrangements was 0 to 8% in e33, 1 to 12% in d33f and 0 to 5% in ε33."], "phases": {"wurtzite": {"static_permittivity_33": {"r²SCAN+rVV10": 11.35, "r²SCAN": 11.4, "PBEsol": 12.12, "LDA": 11.83, "HSE06": 11.34}, "static_permittivity_11": {"r²SCAN+rVV10": 9.15, "r²SCAN": 9.17, "PBEsol": 9.68, "LDA": 9.49, "HSE06": 9.01}, "optical_permittivity_33": {"r²SCAN+rVV10": 4.85, "r²SCAN": 4.83, "PBEsol": 5.31, "LDA": 5.22, "HSE06": 4.7}, "optical_permittivity_11": {"r²SCAN+rVV10": 4.72, "r²SCAN": 4.7, "PBEsol": 5.14, "LDA": 5.07, "HSE06": 4.56}, "e33_C_per_m2": {"r²SCAN+rVV10": 1.79, "r²SCAN": 1.74, "PBEsol": 1.91, "LDA": 1.98, "HSE06": 1.83}, "e31_C_per_m2": {"r²SCAN+rVV10": -0.74, "r²SCAN": -0.72, "PBEsol": -0.77, "LDA": -0.81, "HSE06": -0.74}, "e15_C_per_m2": {"r²SCAN+rVV10": -0.4, "r²SCAN": -0.38, "PBEsol": -0.41, "LDA": -0.43, "HSE06": -0.38}, "d33_pm_per_V": {"r²SCAN+rVV10": 9.5, "r²SCAN": 9.1, "PBEsol": 11.5, "LDA": 11.5, "HSE06": 9.9}, "d31_pm_per_V": {"r²SCAN+rVV10": -4.1, "r²SCAN": -3.9, "PBEsol": -4.9, "LDA": -4.9, "HSE06": -4.2}, "d15_pm_per_V": {"r²SCAN+rVV10": -4.2, "r²SCAN": -3.9, "PBEsol": -4.6, "LDA": -4.7, "HSE06": -3.9}, "d33f_pm_per_V": {"r²SCAN+rVV10": 6.15, "r²SCAN": 5.98, "PBEsol": 7.18, "LDA": 7.12, "HSE06": 6.38}, "e31f_C_per_m2": {"r²SCAN+rVV10": -1.47, "r²SCAN": -1.41, "PBEsol": -1.62, "LDA": -1.69, "HSE06": -1.51}, "thickness_coupling_kt2_percent": {"r²SCAN+rVV10": 9.9, "r²SCAN": 9.3, "PBEsol": 11.3, "LDA": 11.8, "HSE06": 10.4}, "C33_GPa": {"r²SCAN+rVV10": 291, "r²SCAN": 291, "PBEsol": 265, "LDA": 278, "HSE06": 287}, "C11_GPa": {"r²SCAN+rVV10": 317, "r²SCAN": 317, "PBEsol": 298, "LDA": 312, "HSE06": 319}, "C12_GPa": {"r²SCAN+rVV10": 140, "r²SCAN": 137, "PBEsol": 136, "LDA": 144, "HSE06": 139}, "C13_GPa": {"r²SCAN+rVV10": 119, "r²SCAN": 116, "PBEsol": 117, "LDA": 124, "HSE06": 119}, "C44_GPa": {"r²SCAN+rVV10": 96, "r²SCAN": 97, "PBEsol": 89, "LDA": 92, "HSE06": 98}, "sound_speed_along_c_km_per_s": {"r²SCAN+rVV10": 9.3, "r²SCAN": 9.29, "PBEsol": 8.97, "LDA": 9.09, "HSE06": 9.26}, "gap_eV": {"r²SCAN+rVV10": 3.88, "r²SCAN": 3.9, "PBEsol": 3.26, "LDA": 3.41, "HSE06": 4.66}, "lattice_constants_A": {"r²SCAN+rVV10": [3.224, 5.075], "r²SCAN": [3.228, 5.084], "PBEsol": [3.23, 5.072], "LDA": [3.206, 5.03], "HSE06": [3.226, 5.067]}, "what_explains_them_in_r²SCAN+rVV10": {"c_over_a": 1.574, "mean_u": 0.3867, "least_and_most_buckling_of_a_column_A": [0.19, 0.69], "volume_per_cation_site_A3": 22.84, "density_g_per_cm3": 3.731, "by_element": {"Al": {"coordination": 4.0, "bond_A": 1.907, "bader_charge_e": 2.49, "born_charge_11_33_e": [2.57, 2.7], "shift_against_N_pm_per_MV_per_cm": 0.25, "shift_against_N_pm_per_percent_of_strain": 0.86}, "Y": {"coordination": 4.0, "bond_A": 2.208, "bader_charge_e": 1.97, "born_charge_11_33_e": [3.21, 3.41], "shift_against_N_pm_per_MV_per_cm": 0.45, "shift_against_N_pm_per_percent_of_strain": 2.42}, "N": {"coordination": 3.7, "bond_A": 1.924, "bader_charge_e": -2.4, "born_charge_11_33_e": [-2.68, -2.82]}}, "largest_shear_stress_that_the_held_shape_leaves_GPa": 0.7, "effective_polar_frequency_11_33_per_cm": [600, 520], "ions'_part_of_the_permittivity_33": {"linear": 6.5, "between fields of ±1 MV/cm": 6.49}, "with_the_ions_clamped": {"e33_C_per_m2": -0.5, "C33_GPa": 408}, "ions'_part_of_e33_C_per_m2": {"linear": 2.29, "between strains of ±0.5%": 2.29}}}}, "changes": {"from": "AlN, stress-free", "the wurtzite phase's static permittivity along c": {"r²SCAN+rVV10": 2.2, "r²SCAN": 2.23, "PBEsol": 2.33, "LDA": 2.3, "HSE06": 2.19, "methods_agree_on_the_sign": "yes"}, "the wurtzite phase's e33, in C/m²": {"r²SCAN+rVV10": 0.28, "r²SCAN": 0.28, "PBEsol": 0.32, "LDA": 0.34, "HSE06": 0.3, "methods_agree_on_the_sign": "yes"}, "the wurtzite phase's d33 with its plane clamped, in pm/V": {"r²SCAN+rVV10": 2.23, "r²SCAN": 2.17, "PBEsol": 2.7, "LDA": 2.69, "HSE06": 2.36, "methods_agree_on_the_sign": "yes"}, "the wurtzite phase's thickness coupling kt², in %": {"r²SCAN+rVV10": 3.1, "r²SCAN": 2.9, "PBEsol": 3.7, "LDA": 3.9, "HSE06": 3.3, "methods_agree_on_the_sign": "yes"}, "the wurtzite phase's C33, in GPa": {"r²SCAN+rVV10": -93, "r²SCAN": -93, "PBEsol": -89, "LDA": -93, "HSE06": -94, "methods_agree_on_the_sign": "yes"}}, "r²SCAN+rVV10_structure_of_the_wurtzite_phase": {"cell_A": [[9.672, 0.0, 0.0], [0.0, 11.168, 0.0], [0.0, 0.0, 10.149]], "fractional_positions": {"Al": "0.0029 0.0005 0.9996; 0.1618 0.2469 0.9977; 0.9967 0.1613 0.2474; 0.1612 0.4080 0.2453; 0.9920 0.0001 0.5006; 0.1537 0.2511 0.4975; 0.9965 0.1660 0.7492; 0.1608 0.4084 0.7540; 0.0098 0.5050 0.9950; 0.1577 0.7557 0.0033; 0.0044 0.6759 0.2492; 0.1557 0.9249 0.2471; 0.9937 0.4997 0.5085; 0.1520 0.7582 0.5025; 0.9950 0.6686 0.7502; 0.1555 0.9218 0.7550; 0.3276 0.9993 0.0019; 0.4990 0.2518 0.0067; 0.3283 0.1753 0.2445; 0.5092 0.4003 0.2501; 0.5064 0.2434 0.4932; 0.3280 0.1578 0.7533; 0.3299 0.4895 0.0147; 0.4968 0.7534 0.9982; 0.5049 0.9266 0.2545; 0.5110 0.7552 0.5120; 0.4990 0.9195 0.7511; 0.8333 0.2518 0.9928; 0.6712 0.1596 0.2561; 0.6756 0.9967 0.5028; 0.8332 0.2494 0.5071; 0.6678 0.1631 0.7425; 0.8411 0.4193 0.7540; 0.6652 0.4998 0.9993; 0.8457 0.7509 0.9966; 0.8410 0.9200 0.2553; 0.6780 0.5006 0.5129; 0.8351 0.7491 0.5081; 0.6770 0.6730 0.7546; 0.8418 0.9144 0.7469", "Y": "0.3302 0.0049 0.4899; 0.5068 0.3998 0.7489; 0.3268 0.6726 0.2376; 0.3287 0.4896 0.4784; 0.3258 0.6713 0.7480; 0.6698 0.0025 0.9926; 0.8466 0.4125 0.2469; 0.6697 0.6744 0.2464", "N": "0.9972 0.0045 0.1876; 0.1566 0.2463 0.1851; 0.9935 0.1632 0.4396; 0.1284 0.4053 0.4287; 0.9972 0.0056 0.6888; 0.1622 0.2444 0.6906; 0.9976 0.1652 0.9372; 0.1669 0.4111 0.9433; 0.0299 0.5193 0.1790; 0.1464 0.7708 0.1853; 0.9962 0.6631 0.4411; 0.1395 0.9130 0.4315; 0.0042 0.5011 0.6979; 0.1374 0.7663 0.6875; 0.0044 0.6660 0.9362; 0.1648 0.9192 0.9443; 0.3302 0.0064 0.2020; 0.5056 0.2375 0.1932; 0.3277 0.1988 0.4288; 0.5333 0.4045 0.4435; 0.3253 0.9938 0.7076; 0.4947 0.2136 0.6754; 0.3324 0.1673 0.9451; 0.4951 0.4168 0.9637; 0.3363 0.4698 0.2094; 0.4994 0.7795 0.1773; 0.3320 0.6920 0.4690; 0.5232 0.9104 0.4405; 0.3159 0.4840 0.6923; 0.5228 0.7608 0.6966; 0.3274 0.6602 0.9787; 0.4778 0.9100 0.9346; 0.6728 0.9987 0.2104; 0.8312 0.2267 0.1792; 0.6734 0.1616 0.4451; 0.8341 0.4149 0.4658; 0.6731 0.9974 0.7000; 0.8326 0.2516 0.6951; 0.6620 0.1933 0.9261; 0.8399 0.4204 0.9487; 0.6533 0.4896 0.1818; 0.8556 0.7643 0.1825; 0.6698 0.6641 0.4645; 0.8349 0.9123 0.4461; 0.6879 0.5114 0.7006; 0.8369 0.7518 0.6944; 0.6696 0.6701 0.9493; 0.8576 0.9076 0.9312"}}, "run_times": ["one phase's search with PET-MAD, and its r²SCAN+rVV10 relaxations in our DFT code (96 atoms): 133 s on 4 vCPUs (AMD EPYC).", "one phase's search with PET-MAD, and its r²SCAN+rVV10 relaxations in our DFT code (96 atoms): 184 s on 8 vCPUs (AMD EPYC).", "r²SCAN+rVV10 relaxations and responses to fields and strains, for 1 phase, in our DFT code (96 atoms): 854 s on 8 vCPUs (AMD EPYC).", "the phases relaxed again in r²SCAN, in our DFT code, with steps from PET-MAD (96 atoms): 40 s on 4 vCPUs (AMD EPYC).", "r²SCAN relaxations and responses to fields and strains, for 1 phase, in our DFT code (96 atoms): 592 s on 8 vCPUs (AMD EPYC).", "the phases relaxed again in PBEsol, in our DFT code, with steps from PET-MAD (96 atoms): 34 s on 4 vCPUs (AMD EPYC).", "PBEsol relaxations and responses to fields and strains, for 1 phase, in our DFT code (96 atoms): 380 s on 8 vCPUs (AMD EPYC).", "the phases relaxed again in LDA, in our DFT code, with steps from PET-MAD (96 atoms): 38 s on 4 vCPUs (AMD EPYC).", "LDA relaxations and responses to fields and strains, for 1 phase, in our DFT code (96 atoms): 302 s on 8 vCPUs (AMD EPYC).", "HSE06 relaxations and responses to fields and strains, for 1 phase, in our DFT code (96 atoms): 118 s on one H200."]}